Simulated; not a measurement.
{"formula": "CoNi3", "space_group": "I4/mmm", "property": "magnetic moments under pressure", "method": {"name": "r²SCAN, from cells of slightly less and more volume with the shape and atoms relaxed, at 0 K", "program": "dft", "known_error": "In our tests of r²SCAN on three strongly magnetic metals, the net moment's fall with pressure was within 12% of the measured one in two of them, but three times too small in YFe₂, and in 29 crystals whose d ln m/d ln V was 1 or more, another meta-GGA found no magnetic order in half, and typically differed by a factor of two in the rest."}, "notes": ["The remaining notes are on the crystal's structure and ground state.", "r²SCAN puts the magnetic metals Cr, Fe and Co too low in energy beside many of their compounds, so one that has been made can seem unstable, most of all where that element is among its competing phases.", "r²SCAN can give a metal moments that are too large, or that the real one lacks, and can choose the wrong order."], "values": {"log_moment_slope_with_log_volume": 0.71, "hydrostatic_bulk_modulus_GPa": 219}, "structure": {"cell": {"a": 3.467, "c": 7.019}, "sites": [["Co", "2a", 0, 0, 0], ["Ni", "2b", 0, 0, 0.5], ["Ni", "4d", 0, 0.5, 0.25]], "relaxed_in": "r²SCAN", "starting_structure": "a calculated one from the Alexandria database"}, "ground_state": {"method": "r²SCAN", "program": "dft", "energy_above_hull_meV_per_atom": 25, "magnetic_order": "ferromagnetic"}, "notes_on_the_results": {"notes": ["With 2% less and more volume (steps of 0.02 in ln V), and the shape and atoms relaxed, in the same magnetic order, the pressure changes by +4.62 and −4.14 GPa, which is a bulk modulus of 219 GPa. Each 1% of volume changes a by 0.34% and c by 0.31%.", "The integral of the spin density's size, which is 1.20 μB per atom, changes by −1.32% when squeezed and by +1.53% when stretched, so d ln m/d ln V is 0.71. The net moment changes by −0.042 and +0.052 μB per formula unit.", "The remaining notes are on the crystal's structure and ground state.", "Another structure of this formula, one built by analogy with a form of CoPt₃, in space group R-3m, lies 9 meV per atom below the crystal."]}, "run_times": {"this_property": ["r²SCAN relaxation in a fixed cell, 7 runs (4 atoms, 5,488 k-points, spin-polarised, 1 step): 11 to 30 s each on 16 vCPUs, summing to 1.9 min."]}}